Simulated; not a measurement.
{"material": "Ti₂Ga on Si(001)", "family": "metallic compounds on silicon and germanium", "design": {"semiconductor": "Si", "face": "(001)", "contact": "Ti2Ga"}, "name": "Ti₂Ga on Si(001)", "semiconductor": "Si", "semiconductor_face": "(001)", "contact": "Ti2Ga", "contact_structure": "relaxed from COD 1522382", "contact_space_group": "P6_3/mmc", "spin": "none, so any magnetic order is left out", "terminating_element": null, "segregated_element": null, "method": "Periodic cells of alternating semiconductor and contact, each with two interfaces and its own orientation of the contact, which takes the strain. The learned potential PET-MAD chose each cell's endings and arrangement. Our DFT code then relaxed all but the semiconductor's middle in r²SCAN (PAW, 480 eV). A barrier joins r²SCAN's Fermi level to the bulk's HSE06 band edges through the electrostatic potential in that middle, with spin–orbit coupling in the valence edge. It and the interface energy are means of the cell's two interfaces. The interface energy is against the bulk semiconductor and the strained contact, whose strain energy is the learned potential's, at the chemical potentials given, which are in the middle of any range that is left free, and against the pure element for any added atoms. That with no reservoir has each cell at the potentials that favour it least, of those that the two crystals allow. A relaxation has settled once its forces are under 0.12 eV/Å and the next step promises under 0.03 eV, or once they are under 0.35 eV/Å and two steps have gained under 0.03 eV.", "check_against_measurements": {"summary": "This method failed its comparison with measurements on such contacts. Against published barriers of 12 compound contacts on Si and Ge, half of them sputtered nitrides and most with one reading, it was 0.30 eV off (root mean square). The difference between two contacts was 0.36 eV off, which is worse than the 0.26 eV of predicting none, and had the right sign in only 7 of 18 pairs that differ by 0.2 eV or more. Three of the nitrides, including the worst miss, had an amorphous layer at the interface, which the calculation lacks, but it fails without them too. SiGe and interface energies are unchecked. So these values are this method's, and aren't known to be a real contact's.", "properties": {}}, "notes": ["every interface is clean and at 0 K; the search lets the outer 3 to 4 Å of each crystal mix, which for a reactive metal can take up most or all of the contact, as that may be only 11 Å thick", "the search is short and can miss the lowest arrangement, and the barriers have no image lowering or band bending", "the k-mesh is shifted to leave out the zone's centre, so states at a band's very edge aren't sampled; a negative barrier means that the Fermi level lies in the band, and its size is rough", "VASP supplied the band edges' small steps from the k-mesh to the true extrema, and the spin–orbit shift"], "caution": "Some of these results are doubtful; see the notes after them.", "electron_barrier_eV": 0.24, "hole_barrier_eV": 0.88, "hse06_band_gap_eV": 1.12, "interface_energy_J_per_m2": 0.44, "interface_energy_with_no_reservoir_J_per_m2": 0.71, "values_are": "means over the cells", "cells_without_a_result": 0, "barrier_standard_error_eV": 0.1, "barrier_standard_error_is": "from the 0.14 eV by which such a contact's cells usually scatter", "chemical_potentials_against_the_elements_eV": {"Si": 0.0, "Ti": -0.35, "Ga": -0.69}, "cells": [{"contact_face": "(0001)", "contact_strains_percent": [2.5, -1.3], "area_angstrom2": 88.8, "formula": "Ga30Si96Ti69", "electron_barrier_eV": 0.28, "hole_barrier_eV": 0.84, "interface_energy_J_per_m2": 0.39, "rough_electron_barriers_at_the_semiconductors_upper_and_lower_faces_from_the_field_in_its_middle_eV": [0.39, 0.17], "depth_of_the_deepest_atom_whose_bonding_differs_from_the_bulks_angstrom": 4.1, "k_mesh": [4, 2, 1], "largest_force_eV_per_angstrom": 0.076, "relaxation_settled": true, "thickest_mixed_layer_angstrom": 1.9, "contact_atoms": 99, "contact_atoms_over_3.6_angstrom_from_the_semiconductors": 62, "structure_from_the_learned_potential": {"lattice_angstrom": [[-7.693, 0.0, 0.0], [-3.846, -11.539, 0.0], [-5.089, -3.555, 38.914]], "species": ["Ti", "Ti", "Ti", "Ti", "Ti", "Ga", "Ga", "Ga", "Ga", "Ti", "Ga", "Ti", "Ti", "Ti", "Ti", "Ti", "Ti", "Ti", "Si", "Si", "Ti", "Ti", "Ti", "Si", "Si", "Si", "Si", "Si", "Si", "Ti", "Si", "Si", "Si", "Si", "Si", "Si", "Si", "Si", "Si", "Si", "Si", "Si", "Si", "Si", "Si", "Si", "Si", "Si", "Si", "Si", "Si", "Si", "Si", "Si", "Si", "Si", "Si", "Si", "Si", "Si", "Si", "Si", "Si", "Si", "Si", "Si", "Si", "Si", "Si", "Si", "Si", "Si", "Si", "Si", "Si", "Si", "Si", "Si", "Si", "Si", "Si", "Si", "Si", "Si", "Si", "Si", "Si", "Si", "Si", "Si", "Si", "Si", "Si", "Si", "Si", "Si", "Si", "Si", "Si", "Si", "Si", "Si", "Si", "Si", "Si", "Si", "Si", "Si", "Si", "Si", "Si", "Si", "Ti", "Si", "Si", "Si", "Si", "Ti", "Ti", "Ti", "Si", "Si", "Ti", "Ti", "Ti", "Ti", "Ti", "Ti", "Ti", "Ti", "Ga", "Ga", "Ga", "Ga", "Ga", "Ti", "Ti", "Ti", "Ti", "Ti", "Ti", "Ti", "Ti", "Ti", "Ti", "Ga", "Ga", "Ga", "Ga", "Ga", "Ti", "Ti", "Ti", "Ti", "Ti", "Ga", "Ga", "Ga", "Ga", "Ga", "Ti", "Ti", "Ti", "Ti", "Ti", "Ti", "Ti", "Ti", "Ti", "Ti", "Ti", "Ti", "Ti", "Ti", "Ti", "Ga", "Ga", "Ga", "Ga", "Ga", "Ti", "Ti", "Ti", "Ti", "Ti", "Ga", "Ga", "Ga", "Ga", "Ga", "Ti", "Ti", "Ti", "Ti", "Ti"], "cartesian_positions_angstrom": [[-5.078, -9.878, -14.135], [-5.051, -5.321, -14.086], [-8.997, -7.579, -14.051], [-1.353, -3.058, -13.956], [-5.162, -0.606, -13.94], [-6.501, -7.602, -12.994], [-10.017, -9.773, -12.856], [-6.58, -2.69, -12.746], [-2.323, -5.422, -12.726], [-7.413, -5.22, -12.68], [-2.674, -0.953, -12.679], [-7.396, -9.969, -12.643], [-3.92, -7.63, -12.577], [-0.105, -0.287, -12.468], [-4.006, -3.334, -12.45], [-1.309, -3.177, -11.223], [-8.943, -7.739, -11.244], [-5.189, -0.068, -11.114], [-4.046, -5.66, -10.865], [-3.737, -9.588, -10.742], [-5.925, -7.68, -10.505], [-6.023, -3.788, -10.434], [-5.717, -11.398, -10.367], [-3.583, -1.869, -10.383], [-7.377, -1.535, -10.269], [-7.758, -5.648, -10.191], [-7.592, -9.625, -10.096], [-2.101, -5.847, -9.041], [-9.688, -9.614, -8.972], [-3.778, -3.904, -8.94], [-5.472, -1.814, -8.805], [-1.763, -1.987, -8.818], [-5.65, -5.748, -8.79], [-5.575, -9.562, -8.729], [-9.672, -7.698, -7.572], [-9.596, -11.46, -7.484], [-1.819, -3.956, -7.48], [-1.897, -0.03, -7.473], [-5.811, -3.801, -7.426], [-5.773, -7.654, -7.42], [-7.759, -7.694, -6.158], [-7.68, -3.849, -6.074], [-3.824, -7.688, -6.116], [-3.805, -3.851, -6.111], [-3.837, 0.014, -6.129], [0.028, -0.006, -6.125], [-7.693, -5.77, -4.76], [-7.693, -1.923, -4.76], [-3.846, -5.77, -4.76], [-3.846, -1.923, -4.76], [-7.693, -9.616, -4.76], [-3.846, -9.616, -4.76], [-5.77, -9.616, -3.4], [-5.77, -5.77, -3.4], [-9.616, -9.616, -3.4], [-1.923, -5.77, -3.4], [-1.923, -1.923, -3.4], [-5.77, -1.923, -3.4], [-5.77, -7.693, -2.04], [-5.77, -3.846, -2.04], [-9.616, -7.693, -2.04], [-1.923, -3.846, -2.04], [-1.923, 0.0, -2.04], [-5.77, 0.0, -2.04], [0.0, 0.0, -0.68], [-3.846, -7.693, -0.68], [-3.846, 0.0, -0.68], [-7.693, -7.693, -0.68], [-7.693, -3.846, -0.68], [-3.846, -3.846, -0.68], [-3.846, -9.616, 0.68], [-3.846, -5.77, 0.68], [-7.693, -9.616, 0.68], [-7.693, -5.77, 0.68], [-7.693, -1.923, 0.68], [-3.846, -1.923, 0.68], [-5.77, -1.923, 2.04], [-9.616, -9.616, 2.04], [-1.923, -1.923, 2.04], [-5.77, -9.616, 2.04], [-5.77, -5.77, 2.04], [-1.923, -5.77, 2.04], [-5.77, 0.0, 3.4], [-9.616, -7.693, 3.4], [-1.923, 0.0, 3.4], [-5.77, -7.693, 3.4], [-5.77, -3.846, 3.4], [-1.923, -3.846, 3.4], [-3.846, -3.846, 4.76], [-3.846, 0.0, 4.76], [-7.693, -3.846, 4.76], [0.0, 0.0, 4.76], [-3.846, -7.693, 4.76], [-7.693, -7.693, 4.76], [-3.887, -1.924, 6.122], [-7.707, -9.616, 6.118], [-7.655, -1.924, 6.105], [-3.846, -9.635, 6.123], [-3.861, -5.771, 6.119], [-7.692, -5.752, 6.122], [-1.892, -1.929, 7.395], [-5.782, -9.593, 7.46], [-9.626, -5.797, 7.461], [-9.621, -9.722, 7.473], [-5.777, -5.667, 7.473], [-5.819, -1.931, 7.541], [-5.98, -7.601, 8.739], [-9.827, -7.79, 8.741], [-5.956, -11.561, 8.769], [-2.122, -3.839, 8.777], [-9.464, -11.525, 9.008], [-5.61, -3.869, 9.014], [-3.9, -1.933, 9.136], [-7.688, -3.943, 10.128], [-3.842, -11.455, 10.131], [-4.087, -7.402, 10.223], [-7.933, -7.993, 10.226], [-9.461, -5.813, 10.337], [-5.619, -9.588, 10.329], [-1.604, -1.93, 10.535], [-7.516, -11.434, 10.842], [-3.627, -3.952, 10.896], [-6.414, -6.167, 11.131], [-10.26, -9.232, 11.13], [-6.415, -1.934, 11.204], [-7.51, -9.248, 12.406], [-3.665, -6.183, 12.419], [-3.763, -1.905, 12.579], [-7.976, -4.335, 12.645], [-4.146, -11.068, 12.642], [-8.797, -6.874, 12.656], [-4.964, -8.534, 12.654], [-9.22, -11.272, 12.745], [-5.355, -4.123, 12.753], [-1.161, -1.931, 13.028], [-10.199, -8.919, 13.911], [-6.348, -6.476, 13.916], [-6.355, -1.931, 14.031], [-2.643, -4.182, 14.076], [-6.481, -11.208, 14.102], [-5.11, -4.238, 15.428], [-1.28, -1.928, 15.55], [-8.957, -11.156, 15.416], [-5.096, -8.865, 15.328], [-8.944, -6.523, 15.329], [-7.702, -4.229, 15.369], [-3.87, -1.929, 15.381], [-3.855, -11.164, 15.355], [-7.683, -8.843, 15.263], [-3.836, -6.544, 15.274], [-6.382, -6.56, 16.685], [-2.558, -4.253, 16.736], [-6.395, -1.931, 16.759], [-6.404, -11.141, 16.729], [-10.224, -8.823, 16.675], [-5.096, -4.239, 18.126], [-1.245, -1.924, 18.176], [-8.941, -11.147, 18.104], [-5.082, -8.839, 18.062], [-8.931, -6.541, 18.074], [-7.689, -4.233, 18.08], [-3.84, -1.926, 18.08], [-3.839, -11.151, 18.046], [-7.678, -8.844, 18.032], [-3.834, -6.536, 18.048], [-6.39, -6.54, 19.442], [-2.547, -4.248, 19.462], [-6.383, -1.933, 19.458], [-6.396, -11.142, 19.435], [-10.227, -8.832, 19.422], [-5.098, -4.235, 20.859], [-1.248, -1.927, 20.855], [-8.939, -11.15, 20.812], [-5.088, -8.843, 20.805], [-8.946, -6.542, 20.838], [-7.691, -4.239, 20.82], [-3.835, -1.928, 20.778], [-3.838, -11.153, 20.733], [-7.679, -8.838, 20.771], [-3.845, -6.537, 20.8], [-6.4, -6.528, 22.2], [-2.546, -4.254, 22.204], [-6.375, -1.934, 22.164], [-6.379, -11.141, 22.136], [-10.216, -8.832, 22.156], [-5.093, -4.234, 23.611], [-1.229, -1.912, 23.542], [-8.904, -11.149, 23.519], [-5.073, -8.844, 23.516], [-8.942, -6.535, 23.612], [-7.689, -4.215, 23.55], [-3.826, -1.924, 23.45], [-3.804, -11.143, 23.379], [-7.671, -8.844, 23.485], [-3.834, -6.549, 23.526]]}, "structure_relaxed_in_r2scan": {"lattice_angstrom": [[-7.693, 0.0, 0.0], [-3.846, -11.539, 0.0], [-5.153, -3.646, 38.984]], "species": ["Ti", "Ti", "Ti", "Ti", "Ti", "Ga", "Ga", "Ga", "Ga", "Ti", "Ga", "Ti", "Ti", "Ti", "Ti", "Ti", "Ti", "Ti", "Si", "Si", "Ti", "Ti", "Ti", "Si", "Si", "Si", "Si", "Si", "Si", "Ti", "Si", "Si", "Si", "Si", "Si", "Si", "Si", "Si", "Si", "Si", "Si", "Si", "Si", "Si", "Si", "Si", "Si", "Si", "Si", "Si", "Si", "Si", "Si", "Si", "Si", "Si", "Si", "Si", "Si", "Si", "Si", "Si", "Si", "Si", "Si", "Si", "Si", "Si", "Si", "Si", "Si", "Si", "Si", "Si", "Si", "Si", "Si", "Si", "Si", "Si", "Si", "Si", "Si", "Si", "Si", "Si", "Si", "Si", "Si", "Si", "Si", "Si", "Si", "Si", "Si", "Si", "Si", "Si", "Si", "Si", "Si", "Si", "Si", "Si", "Si", "Si", "Si", "Si", "Si", "Si", "Si", "Si", "Ti", "Si", "Si", "Si", "Si", "Ti", "Ti", "Ti", "Si", "Si", "Ti", "Ti", "Ti", "Ti", "Ti", "Ti", "Ti", "Ti", "Ga", "Ga", "Ga", "Ga", "Ga", "Ti", "Ti", "Ti", "Ti", "Ti", "Ti", "Ti", "Ti", "Ti", "Ti", "Ga", "Ga", "Ga", "Ga", "Ga", "Ti", "Ti", "Ti", "Ti", "Ti", "Ga", "Ga", "Ga", "Ga", "Ga", "Ti", "Ti", "Ti", "Ti", "Ti", "Ti", "Ti", "Ti", "Ti", "Ti", "Ti", "Ti", "Ti", "Ti", "Ti", "Ga", "Ga", "Ga", "Ga", "Ga", "Ti", "Ti", "Ti", "Ti", "Ti", "Ga", "Ga", "Ga", "Ga", "Ga", "Ti", "Ti", "Ti", "Ti", "Ti"], "cartesian_positions_angstrom": [[-5.07, -9.776, -14.192], [-5.049, -5.282, -14.145], [-8.937, -7.496, -14.092], [-1.288, -2.939, -13.958], [-5.094, -0.562, -13.978], [-6.466, -7.53, -12.97], [-9.932, -9.72, -12.804], [-6.561, -2.532, -12.653], [-2.257, -5.346, -12.72], [-7.329, -5.119, -12.648], [-2.698, -0.956, -12.648], [-7.306, -9.928, -12.616], [-3.86, -7.584, -12.606], [-0.15, -0.163, -12.485], [-4.031, -3.347, -12.432], [-1.311, -3.073, -11.243], [-8.855, -7.605, -11.282], [-5.156, -0.209, -11.218], [-4.005, -5.694, -10.841], [-3.756, -9.59, -10.758], [-5.849, -7.86, -10.489], [-6.031, -3.674, -10.304], [-5.754, -11.377, -10.316], [-3.572, -1.92, -10.384], [-7.374, -1.426, -10.319], [-7.646, -5.634, -10.191], [-7.709, -9.65, -10.115], [-2.031, -5.884, -9.081], [-9.782, -9.592, -8.964], [-3.735, -3.927, -8.957], [-5.447, -1.686, -8.836], [-1.698, -2.052, -8.873], [-5.577, -5.807, -8.891], [-5.805, -9.591, -8.609], [-9.678, -7.683, -7.565], [-9.6, -11.413, -7.455], [-1.812, -3.983, -7.457], [-1.886, -0.092, -7.484], [-5.786, -3.749, -7.512], [-5.782, -7.624, -7.409], [-7.766, -7.688, -6.145], [-7.636, -3.859, -6.096], [-3.829, -7.686, -6.111], [-3.822, -3.845, -6.125], [-3.823, 0.012, -6.12], [0.021, -0.01, -6.113], [-7.693, -5.77, -4.76], [-7.693, -1.923, -4.76], [-3.846, -5.77, -4.76], [-3.846, -1.923, -4.76], [-7.693, -9.616, -4.76], [-3.846, -9.616, -4.76], [-5.77, -9.616, -3.4], [-5.77, -5.77, -3.4], [-9.616, -9.616, -3.4], [-1.923, -5.77, -3.4], [-1.923, -1.923, -3.4], [-5.77, -1.923, -3.4], [-5.77, -7.693, -2.04], [-5.77, -3.846, -2.04], [-9.616, -7.693, -2.04], [-1.923, -3.846, -2.04], [-1.923, 0.0, -2.04], [-5.77, 0.0, -2.04], [0.0, 0.0, -0.68], [-3.846, -7.693, -0.68], [-3.846, 0.0, -0.68], [-7.693, -7.693, -0.68], [-7.693, -3.846, -0.68], [-3.846, -3.846, -0.68], [-3.846, -9.616, 0.68], [-3.846, -5.77, 0.68], [-7.693, -9.616, 0.68], [-7.693, -5.77, 0.68], [-7.693, -1.923, 0.68], [-3.846, -1.923, 0.68], [-5.77, -1.923, 2.04], [-9.616, -9.616, 2.04], [-1.923, -1.923, 2.04], [-5.77, -9.616, 2.04], [-5.77, -5.77, 2.04], [-1.923, -5.77, 2.04], [-5.77, 0.0, 3.4], [-9.616, -7.693, 3.4], [-1.923, 0.0, 3.4], [-5.77, -7.693, 3.4], [-5.77, -3.846, 3.4], [-1.923, -3.846, 3.4], [-3.846, -3.846, 4.76], [-3.846, 0.0, 4.76], [-7.693, -3.846, 4.76], [0.0, 0.0, 4.76], [-3.846, -7.693, 4.76], [-7.693, -7.693, 4.76], [-3.813, -1.921, 6.109], [-7.697, -9.601, 6.124], [-7.694, -1.933, 6.145], [-3.902, -9.636, 6.128], [-3.841, -5.788, 6.115], [-7.748, -5.732, 6.144], [-1.924, -1.998, 7.553], [-5.816, -9.596, 7.55], [-9.676, -5.747, 7.57], [-9.648, -9.701, 7.43], [-5.778, -5.642, 7.43], [-5.729, -1.893, 7.449], [-6.045, -7.502, 8.808], [-9.898, -7.842, 8.808], [-6.199, -11.599, 8.906], [-2.793, -3.869, 8.927], [-9.47, -11.537, 8.89], [-5.478, -3.775, 8.883], [-4.11, -1.778, 9.909], [-7.511, -4.144, 10.136], [-3.858, -11.431, 10.11], [-4.068, -7.274, 10.328], [-7.94, -8.132, 10.302], [-9.419, -5.801, 10.265], [-5.571, -9.521, 10.271], [-1.481, -2.122, 10.344], [-6.633, -11.513, 11.538], [-2.922, -3.952, 11.543], [-6.388, -6.392, 11.25], [-10.262, -9.105, 11.187], [-6.508, -1.982, 11.214], [-7.351, -9.236, 12.559], [-3.5, -6.206, 12.598], [-3.889, -1.942, 12.731], [-8.053, -4.395, 12.616], [-4.204, -11.034, 12.621], [-8.718, -6.982, 12.607], [-4.867, -8.455, 12.633], [-9.23, -11.272, 12.659], [-5.38, -4.193, 12.727], [-1.171, -1.947, 12.992], [-10.19, -8.925, 13.943], [-6.365, -6.519, 13.969], [-6.406, -1.948, 14.088], [-2.628, -4.15, 14.234], [-6.464, -11.273, 14.215], [-5.123, -4.239, 15.495], [-1.285, -1.944, 15.584], [-8.966, -11.188, 15.444], [-5.094, -8.885, 15.341], [-8.954, -6.543, 15.33], [-7.711, -4.254, 15.396], [-3.892, -1.942, 15.477], [-3.859, -11.177, 15.378], [-7.686, -8.872, 15.337], [-3.848, -6.552, 15.358], [-6.411, -6.578, 16.742], [-2.576, -4.263, 16.797], [-6.431, -1.944, 16.805], [-6.422, -11.154, 16.787], [-10.247, -8.854, 16.734], [-5.124, -4.257, 18.182], [-1.269, -1.942, 18.221], [-8.966, -11.168, 18.143], [-5.098, -8.85, 18.105], [-8.947, -6.568, 18.112], [-7.718, -4.254, 18.147], [-3.869, -1.945, 18.167], [-3.866, -11.164, 18.103], [-7.696, -8.868, 18.118], [-3.854, -6.554, 18.134], [-6.409, -6.561, 19.498], [-2.568, -4.266, 19.541], [-6.412, -1.954, 19.499], [-6.402, -11.156, 19.499], [-10.246, -8.846, 19.459], [-5.12, -4.244, 20.906], [-1.252, -1.946, 20.9], [-8.947, -11.167, 20.85], [-5.091, -8.856, 20.854], [-8.962, -6.565, 20.881], [-7.714, -4.265, 20.882], [-3.849, -1.948, 20.855], [-3.851, -11.166, 20.787], [-7.69, -8.853, 20.84], [-3.867, -6.545, 20.884], [-6.416, -6.543, 22.277], [-2.554, -4.269, 22.275], [-6.393, -1.952, 22.253], [-6.393, -11.159, 22.218], [-10.222, -8.839, 22.246], [-5.109, -4.266, 23.677], [-1.271, -1.922, 23.606], [-8.92, -11.174, 23.559], [-5.107, -8.86, 23.583], [-8.956, -6.546, 23.688], [-7.7, -4.22, 23.618], [-3.868, -1.947, 23.538], [-3.828, -11.156, 23.429], [-7.709, -8.863, 23.559], [-3.85, -6.58, 23.638]]}}, {"contact_face": "(0001)", "contact_strains_percent": [-1.3, -2.4], "area_angstrom2": 118.4, "formula": "Ga28Si128Ti67", "electron_barrier_eV": 0.2, "hole_barrier_eV": 0.91, "interface_energy_J_per_m2": 0.49, "depth_of_the_deepest_atom_whose_bonding_differs_from_the_bulks_angstrom": 4.1, "k_mesh": [4, 2, 1], "largest_force_eV_per_angstrom": 0.063, "relaxation_settled": true, "thickest_mixed_layer_angstrom": 1.7, "contact_atoms": 95, "contact_atoms_over_3.6_angstrom_from_the_semiconductors": 50, "structure_from_the_learned_potential": {"lattice_angstrom": [[-7.693, 0.0, 0.0], [-3.846, -15.386, 0.0], [2.64, 7.063, 33.617]], "species": ["Ti", "Ti", "Ti", "Ti", "Ti", "Ti", "Ti", "Ga", "Ga", "Ti", "Ti", "Ga", "Ga", "Ga", "Ti", "Ga", "Ti", "Ga", "Ti", "Ti", "Ti", "Ti", "Ti", "Ti", "Ti", "Ti", "Si", "Si", "Ti", "Ti", "Ti", "Si", "Si", "Si", "Si", "Si", "Si", "Ti", "Si", "Si", "Si", "Si", "Si", "Si", "Si", "Si", "Si", "Si", "Si", "Si", "Si", "Si", "Si", "Si", "Si", "Si", "Si", "Si", "Si", "Si", "Si", "Si", "Si", "Si", "Si", "Si", "Si", "Si", "Si", "Si", "Si", "Si", "Si", "Si", "Si", "Si", "Si", "Si", "Si", "Si", "Si", "Si", "Si", "Si", "Si", "Si", "Si", "Si", "Si", "Si", "Si", "Si", "Si", "Si", "Si", "Si", "Si", "Si", "Si", "Si", "Si", "Si", "Si", "Si", "Si", "Si", "Si", "Si", "Si", "Si", "Si", "Si", "Si", "Si", "Si", "Si", "Si", "Si", "Si", "Si", "Si", "Si", "Si", "Si", "Si", "Si", "Si", "Si", "Si", "Si", "Si", "Si", "Si", "Si", "Si", "Si", "Si", "Si", "Si", "Si", "Si", "Si", "Si", "Si", "Si", "Si", "Si", "Si", "Si", "Si", "Ti", "Si", "Si", "Si", "Si", "Si", "Ti", "Ti", "Ti", "Ti", "Si", "Si", "Si", "Ti", "Ti", "Ti", "Ti", "Ti", "Ti", "Ti", "Ti", "Ti", "Ga", "Ti", "Ti", "Ga", "Ga", "Ga", "Ga", "Ga", "Ga", "Ti", "Ti", "Ti", "Ti", "Ti", "Ti", "Ti", "Ga", "Ga", "Ga", "Ga", "Ga", "Ga", "Ga", "Ti", "Ti", "Ti", "Ti", "Ti", "Ti", "Ti", "Ti", "Ti", "Ti", "Ti", "Ti", "Ti", "Ti", "Ga", "Ga", "Ga", "Ga", "Ga", "Ga", "Ga", "Ti", "Ti", "Ti", "Ti", "Ti", "Ti", "Ti"], "cartesian_positions_angstrom": [[-5.21, -14.152, -14.246], [-5.165, -5.431, -14.11], [-5.183, -9.842, -14.153], [-9.136, -11.913, -14.123], [-9.137, -7.632, -14.054], [-5.191, -0.97, -13.976], [-1.366, -3.223, -13.926], [-6.485, -7.701, -12.958], [-10.033, -14.089, -12.911], [-7.907, -9.751, -12.868], [-7.474, -14.22, -12.769], [-2.362, -5.455, -12.768], [-6.601, -11.899, -12.95], [-6.61, -2.884, -12.672], [-4.072, -12.187, -12.754], [-2.74, -1.264, -12.653], [-7.448, -5.367, -12.574], [-2.799, -9.881, -12.616], [-3.972, -7.495, -12.487], [-4.073, -3.548, -12.391], [-0.223, -0.54, -12.426], [-5.409, -10.022, -11.45], [-9.125, -12.019, -11.322], [-1.311, -3.415, -11.164], [-9.071, -7.439, -11.161], [-5.156, -0.443, -11.127], [-3.68, -13.82, -10.709], [-3.848, -5.662, -10.602], [-2.029, -0.121, -10.347], [-6.029, -7.476, -10.39], [-5.869, -3.852, -10.311], [-7.535, -13.607, -10.271], [-3.566, -8.859, -10.332], [-7.78, -9.626, -10.307], [-3.613, -2.244, -10.213], [-7.44, -1.686, -10.2], [-7.733, -5.554, -10.037], [-3.73, -11.441, -9.471], [-9.586, -13.492, -9.029], [-5.542, -13.402, -8.961], [-2.091, -5.785, -8.893], [-5.742, -9.717, -8.933], [-9.564, -9.571, -8.843], [-5.551, -1.832, -8.737], [-1.71, -2.017, -8.72], [-5.679, -5.729, -8.663], [-9.698, -11.582, -7.515], [-5.704, -15.333, -7.518], [-5.764, -7.773, -7.507], [-5.795, -11.581, -7.476], [-1.936, -7.67, -7.465], [-9.553, -15.281, -7.467], [-1.918, -3.928, -7.448], [-5.762, -3.782, -7.406], [-3.783, 0.022, -6.134], [-7.749, -11.548, -6.157], [-7.696, -7.687, -6.133], [0.042, 0.004, -6.134], [-3.885, -11.544, -6.099], [-3.849, -7.702, -6.126], [-3.824, -3.837, -6.092], [-7.703, -3.858, -6.097], [-7.693, -13.462, -4.76], [-7.693, -9.616, -4.76], [-7.693, -5.77, -4.76], [-3.846, -13.462, -4.76], [-3.846, -9.616, -4.76], [-3.846, -5.77, -4.76], [-3.846, -1.923, -4.76], [-7.693, -1.923, -4.76], [-1.923, -1.923, -3.4], [-5.77, -13.462, -3.4], [-5.77, -9.616, -3.4], [-5.77, -1.923, -3.4], [-9.616, -13.462, -3.4], [-9.616, -9.616, -3.4], [-1.923, -5.77, -3.4], [-5.77, -5.77, -3.4], [-1.923, 0.0, -2.04], [-5.77, -11.539, -2.04], [-5.77, -7.693, -2.04], [-5.77, 0.0, -2.04], [-9.616, -11.539, -2.04], [-9.616, -7.693, -2.04], [-1.923, -3.846, -2.04], [-5.77, -3.846, -2.04], [-7.693, -3.846, -0.68], [0.0, 0.0, -0.68], [-3.846, -11.539, -0.68], [-3.846, -3.846, -0.68], [-3.846, 0.0, -0.68], [-7.693, -11.539, -0.68], [-7.693, -7.693, -0.68], [-3.846, -7.693, -0.68], [-7.693, -1.923, 0.68], [-3.846, -13.462, 0.68], [-3.846, -9.616, 0.68], [-3.846, -1.923, 0.68], [-7.693, -13.462, 0.68], [-7.693, -9.616, 0.68], [-7.693, -5.77, 0.68], [-3.846, -5.77, 0.68], [-5.77, -5.77, 2.04], [-5.77, -1.923, 2.04], [-9.616, -13.462, 2.04], [-1.923, -5.77, 2.04], [-1.923, -1.923, 2.04], [-5.77, -13.462, 2.04], [-5.77, -9.616, 2.04], [-9.616, -9.616, 2.04], [-5.77, -3.846, 3.4], [-5.77, 0.0, 3.4], [-9.616, -11.539, 3.4], [-1.923, -3.846, 3.4], [-1.923, 0.0, 3.4], [-5.77, -11.539, 3.4], [-5.77, -7.693, 3.4], [-9.616, -7.693, 3.4], [-3.846, -7.693, 4.76], [-3.846, -3.846, 4.76], [-3.846, 0.0, 4.76], [-7.693, -7.693, 4.76], [-7.693, -3.846, 4.76], [0.0, 0.0, 4.76], [-3.846, -11.539, 4.76], [-7.693, -11.539, 4.76], [-3.877, -5.766, 6.101], [-3.858, -1.907, 6.108], [-7.661, -13.46, 6.112], [-7.699, -5.786, 6.102], [-7.714, -1.924, 6.109], [-3.886, -13.46, 6.123], [-3.861, -9.622, 6.127], [-7.633, -9.622, 6.172], [-1.944, -5.738, 7.423], [-5.788, -1.954, 7.446], [-1.945, -1.828, 7.442], [-9.591, -13.443, 7.411], [-9.616, -9.642, 7.454], [-5.792, -5.873, 7.448], [-5.818, -13.443, 7.545], [-5.71, -9.64, 7.579], [-6.02, -3.949, 8.702], [-2.167, -3.762, 8.698], [-2.03, -7.684, 8.732], [-5.947, 0.003, 8.751], [-9.802, -11.547, 8.851], [-5.632, -7.697, 8.936], [-1.808, -0.028, 8.969], [-5.627, -11.518, 9.044], [-3.894, -13.479, 9.122], [-7.689, -7.531, 10.1], [-7.729, -11.526, 10.143], [-3.862, -0.142, 10.113], [-4.115, -4.17, 10.165], [-7.98, -3.543, 10.168], [-5.629, -1.998, 10.301], [-1.829, -5.744, 10.307], [-9.421, -9.508, 10.51], [-9.318, -13.537, 10.588], [-3.864, -7.564, 10.609], [-7.604, -0.192, 10.733], [-3.696, -11.49, 10.883], [-6.4, -9.492, 11.196], [-2.599, -2.381, 11.107], [-6.404, -13.566, 11.198], [-6.438, -5.287, 11.133], [-7.525, -2.336, 12.351], [-3.686, -5.378, 12.355], [-3.773, -13.672, 12.563], [-3.754, -9.366, 12.532], [-7.983, -7.09, 12.614], [-8.867, -4.631, 12.618], [-4.131, -0.598, 12.625], [-7.816, -11.532, 12.703], [-5.002, -3.059, 12.639], [-1.535, -0.385, 12.732], [-5.387, -7.298, 12.734], [-5.262, -11.517, 12.846], [-8.936, -9.353, 13.053], [-8.94, -13.714, 13.112], [-6.417, -5.005, 13.9], [-2.549, -2.667, 13.906], [-6.378, -9.389, 14.066], [-6.367, -13.673, 14.069], [-10.341, -11.53, 14.111], [-6.496, -0.482, 14.098], [-2.628, -7.197, 14.121], [-7.713, -2.738, 15.259], [-3.867, -0.523, 15.362], [-3.856, -13.709, 15.441], [-7.706, -7.152, 15.364], [-3.868, -4.926, 15.218], [-7.704, -11.531, 15.495], [-3.866, -9.352, 15.451], [-5.159, -2.714, 15.348], [-1.31, -0.52, 15.443], [-8.998, -13.714, 15.652], [-5.151, -7.146, 15.434], [-1.313, -4.954, 15.339], [-5.153, -11.533, 15.565], [-9.0, -9.351, 15.621], [-6.447, -4.915, 16.676], [-2.564, -2.743, 16.69], [-6.465, -0.551, 16.77], [-6.413, -9.342, 16.861], [-2.589, -7.132, 16.758], [-6.402, -13.727, 16.866], [-10.288, -11.52, 16.901], [-5.161, -2.737, 18.056], [-1.317, -0.556, 18.2], [-8.989, -13.722, 18.313], [-5.165, -7.121, 18.144], [-1.318, -4.915, 18.08], [-5.128, -11.519, 18.332], [-8.973, -9.337, 18.341], [-7.708, -2.728, 18.073], [-3.882, -0.541, 18.052], [-3.859, -13.738, 18.17], [-7.719, -7.116, 18.075], [-3.886, -4.931, 17.965], [-7.684, -11.537, 18.211], [-3.844, -9.312, 18.204]]}, "structure_relaxed_in_r2scan": {"lattice_angstrom": [[-7.693, 0.0, 0.0], [-3.846, -15.386, 0.0], [2.496, 7.032, 33.682]], "species": ["Ti", "Ti", "Ti", "Ti", "Ti", "Ti", "Ti", "Ga", "Ga", "Ti", "Ti", "Ga", "Ga", "Ga", "Ti", "Ga", "Ti", "Ga", "Ti", "Ti", "Ti", "Ti", "Ti", "Ti", "Ti", "Ti", "Si", "Si", "Ti", "Ti", "Ti", "Si", "Si", "Si", "Si", "Si", "Si", "Ti", "Si", "Si", "Si", "Si", "Si", "Si", "Si", "Si", "Si", "Si", "Si", "Si", "Si", "Si", "Si", "Si", "Si", "Si", "Si", "Si", "Si", "Si", "Si", "Si", "Si", "Si", "Si", "Si", "Si", "Si", "Si", "Si", "Si", "Si", "Si", "Si", "Si", "Si", "Si", "Si", "Si", "Si", "Si", "Si", "Si", "Si", "Si", "Si", "Si", "Si", "Si", "Si", "Si", "Si", "Si", "Si", "Si", "Si", "Si", "Si", "Si", "Si", "Si", "Si", "Si", "Si", "Si", "Si", "Si", "Si", "Si", "Si", "Si", "Si", "Si", "Si", "Si", "Si", "Si", "Si", "Si", "Si", "Si", "Si", "Si", "Si", "Si", "Si", "Si", "Si", "Si", "Si", "Si", "Si", "Si", "Si", "Si", "Si", "Si", "Si", "Si", "Si", "Si", "Si", "Si", "Si", "Si", "Si", "Si", "Si", "Si", "Si", "Ti", "Si", "Si", "Si", "Si", "Si", "Ti", "Ti", "Ti", "Ti", "Si", "Si", "Si", "Ti", "Ti", "Ti", "Ti", "Ti", "Ti", "Ti", "Ti", "Ti", "Ga", "Ti", "Ti", "Ga", "Ga", "Ga", "Ga", "Ga", "Ga", "Ti", "Ti", "Ti", "Ti", "Ti", "Ti", "Ti", "Ga", "Ga", "Ga", "Ga", "Ga", "Ga", "Ga", "Ti", "Ti", "Ti", "Ti", "Ti", "Ti", "Ti", "Ti", "Ti", "Ti", "Ti", "Ti", "Ti", "Ti", "Ga", "Ga", "Ga", "Ga", "Ga", "Ga", "Ga", "Ti", "Ti", "Ti", "Ti", "Ti", "Ti", "Ti"], "cartesian_positions_angstrom": [[-5.123, -14.103, -14.331], [-5.098, -5.45, -14.227], [-5.121, -9.806, -14.2], [-9.052, -11.906, -14.17], [-9.049, -7.613, -14.097], [-5.086, -0.945, -13.989], [-1.252, -3.191, -13.948], [-6.43, -7.67, -13.025], [-9.895, -14.06, -12.802], [-7.831, -9.74, -12.919], [-7.326, -14.263, -12.809], [-2.21, -5.432, -12.729], [-6.539, -11.9, -12.962], [-6.57, -2.767, -12.627], [-3.996, -12.2, -12.84], [-2.707, -1.335, -12.641], [-7.279, -5.31, -12.543], [-2.744, -9.826, -12.793], [-3.921, -7.423, -12.48], [-4.072, -3.638, -12.38], [-0.23, -0.412, -12.39], [-5.302, -10.105, -11.47], [-9.047, -11.768, -11.288], [-1.244, -3.325, -11.206], [-8.943, -7.587, -11.294], [-5.092, -0.65, -11.215], [-3.852, -13.747, -10.675], [-3.848, -5.647, -10.55], [-2.045, -0.163, -10.295], [-5.997, -7.417, -10.453], [-5.862, -3.854, -10.245], [-7.674, -13.695, -10.32], [-3.463, -8.928, -10.433], [-7.626, -9.62, -10.33], [-3.538, -2.353, -10.246], [-7.396, -1.62, -10.222], [-7.79, -5.559, -10.08], [-3.706, -11.414, -9.386], [-9.676, -13.507, -9.051], [-5.68, -13.413, -8.962], [-2.115, -5.781, -8.867], [-5.629, -9.661, -8.971], [-9.491, -9.585, -8.934], [-5.444, -1.779, -8.779], [-1.59, -2.076, -8.726], [-5.814, -5.725, -8.602], [-9.65, -11.607, -7.521], [-5.729, -15.36, -7.529], [-5.74, -7.768, -7.504], [-5.776, -11.531, -7.522], [-1.902, -7.708, -7.492], [-9.568, -15.271, -7.452], [-1.915, -3.945, -7.405], [-5.757, -3.738, -7.426], [-3.792, 0.021, -6.125], [-7.712, -11.548, -6.16], [-7.675, -7.689, -6.134], [0.019, -0.001, -6.132], [-3.856, -11.546, -6.121], [-3.817, -7.708, -6.13], [-3.836, -3.83, -6.086], [-7.682, -3.856, -6.086], [-7.693, -13.462, -4.76], [-7.693, -9.616, -4.76], [-7.693, -5.77, -4.76], [-3.846, -13.462, -4.76], [-3.846, -9.616, -4.76], [-3.846, -5.77, -4.76], [-3.846, -1.923, -4.76], [-7.693, -1.923, -4.76], [-1.923, -1.923, -3.4], [-5.77, -13.462, -3.4], [-5.77, -9.616, -3.4], [-5.77, -1.923, -3.4], [-9.616, -13.462, -3.4], [-9.616, -9.616, -3.4], [-1.923, -5.77, -3.4], [-5.77, -5.77, -3.4], [-1.923, 0.0, -2.04], [-5.77, -11.539, -2.04], [-5.77, -7.693, -2.04], [-5.77, 0.0, -2.04], [-9.616, -11.539, -2.04], [-9.616, -7.693, -2.04], [-1.923, -3.846, -2.04], [-5.77, -3.846, -2.04], [-7.693, -3.846, -0.68], [0.0, 0.0, -0.68], [-3.846, -11.539, -0.68], [-3.846, -3.846, -0.68], [-3.846, 0.0, -0.68], [-7.693, -11.539, -0.68], [-7.693, -7.693, -0.68], [-3.846, -7.693, -0.68], [-7.693, -1.923, 0.68], [-3.846, -13.462, 0.68], [-3.846, -9.616, 0.68], [-3.846, -1.923, 0.68], [-7.693, -13.462, 0.68], [-7.693, -9.616, 0.68], [-7.693, -5.77, 0.68], [-3.846, -5.77, 0.68], [-5.77, -5.77, 2.04], [-5.77, -1.923, 2.04], [-9.616, -13.462, 2.04], [-1.923, -5.77, 2.04], [-1.923, -1.923, 2.04], [-5.77, -13.462, 2.04], [-5.77, -9.616, 2.04], [-9.616, -9.616, 2.04], [-5.77, -3.846, 3.4], [-5.77, 0.0, 3.4], [-9.616, -11.539, 3.4], [-1.923, -3.846, 3.4], [-1.923, 0.0, 3.4], [-5.77, -11.539, 3.4], [-5.77, -7.693, 3.4], [-9.616, -7.693, 3.4], [-3.846, -7.693, 4.76], [-3.846, -3.846, 4.76], [-3.846, 0.0, 4.76], [-7.693, -7.693, 4.76], [-7.693, -3.846, 4.76], [0.0, 0.0, 4.76], [-3.846, -11.539, 4.76], [-7.693, -11.539, 4.76], [-3.869, -5.757, 6.092], [-3.887, -1.908, 6.107], [-7.69, -13.453, 6.142], [-7.721, -5.78, 6.093], [-7.711, -1.938, 6.098], [-3.882, -13.457, 6.136], [-3.858, -9.625, 6.128], [-7.646, -9.623, 6.165], [-1.955, -5.673, 7.443], [-5.811, -2.013, 7.474], [-1.951, -1.834, 7.412], [-9.612, -13.428, 7.467], [-9.616, -9.68, 7.472], [-5.795, -5.88, 7.413], [-5.811, -13.437, 7.557], [-5.717, -9.64, 7.569], [-6.137, -4.044, 8.767], [-2.29, -3.686, 8.775], [-1.845, -7.666, 8.608], [-5.99, -0.022, 8.679], [-9.852, -11.526, 8.985], [-5.593, -7.687, 8.919], [-1.784, -0.049, 8.947], [-5.685, -11.452, 9.111], [-3.925, -13.446, 9.17], [-7.626, -7.494, 10.119], [-7.799, -11.522, 10.222], [-3.833, -0.273, 10.092], [-4.202, -4.231, 10.234], [-8.058, -3.502, 10.208], [-5.689, -1.999, 10.236], [-1.883, -5.779, 10.244], [-9.49, -9.355, 10.498], [-9.29, -13.706, 10.525], [-3.882, -7.542, 10.636], [-7.625, -0.222, 10.696], [-3.81, -11.391, 10.822], [-6.472, -9.552, 11.252], [-2.652, -2.497, 11.166], [-6.521, -13.632, 11.23], [-6.487, -5.16, 11.2], [-7.535, -2.294, 12.366], [-3.697, -5.418, 12.393], [-3.852, -13.708, 12.499], [-3.834, -9.347, 12.534], [-8.096, -7.104, 12.574], [-8.887, -4.599, 12.576], [-4.273, -0.607, 12.579], [-7.846, -11.53, 12.773], [-5.033, -3.105, 12.586], [-1.646, -0.425, 12.698], [-5.494, -7.287, 12.689], [-5.298, -11.537, 12.862], [-9.024, -9.371, 13.071], [-9.031, -13.695, 13.092], [-6.506, -4.982, 13.911], [-2.65, -2.706, 13.917], [-6.462, -9.38, 14.11], [-6.46, -13.703, 14.072], [-10.374, -11.544, 14.156], [-6.533, -0.458, 14.153], [-2.664, -7.228, 14.166], [-7.789, -2.751, 15.242], [-3.923, -0.535, 15.336], [-3.909, -13.704, 15.449], [-7.753, -7.171, 15.39], [-3.93, -4.932, 15.242], [-7.765, -11.535, 15.556], [-3.919, -9.377, 15.48], [-5.231, -2.721, 15.325], [-1.359, -0.516, 15.448], [-9.038, -13.718, 15.691], [-5.189, -7.165, 15.431], [-1.368, -4.974, 15.342], [-5.223, -11.546, 15.568], [-9.048, -9.365, 15.68], [-6.494, -4.938, 16.692], [-2.637, -2.752, 16.674], [-6.529, -0.559, 16.74], [-6.465, -9.348, 16.888], [-2.658, -7.139, 16.786], [-6.444, -13.725, 16.92], [-10.358, -11.534, 16.922], [-5.221, -2.763, 18.045], [-1.386, -0.593, 18.22], [-9.059, -13.743, 18.372], [-5.229, -7.121, 18.169], [-1.38, -4.916, 18.08], [-5.175, -11.522, 18.384], [-9.019, -9.357, 18.419], [-7.759, -2.748, 18.043], [-3.956, -0.57, 18.014], [-3.928, -13.767, 18.197], [-7.78, -7.116, 18.152], [-3.943, -4.934, 18.018], [-7.736, -11.562, 18.27], [-3.895, -9.305, 18.245]]}}], "notes_on_the_results": {"notes": ["in all of its cells the two crystals have mixed, so the interface isn't abrupt: the barrier there is that of the mixed layer found, and not of the contact's own crystal and face, and the interface energy includes the heat of that reaction, as far as this thin cell and short search let it go", "the search could add or remove atoms at the chemical potentials given, as if from a reservoir, and the interface energy includes what that gained; had the two crystals been their only source, with pure elements left over, the same cells would give 0.71 J/m², or less if those elements reacted in turn"]}, "run_times": ["structure search with the learned potential PET-MAD, 2 runs (195 to 223 atoms): 1,248 to 1,304 s each on 16 vCPUs (AMD EPYC).", "r²SCAN relaxation in our DFT code, 2 runs (195 to 223 atoms): 582 to 598 s each on 16 vCPUs (AMD EPYC).", "r²SCAN single point in our DFT code (195 atoms): 1,009 s on 16 vCPUs (AMD EPYC).", "r²SCAN single point in our DFT code (223 atoms): 170 s on 60 vCPUs (Intel Xeon)."]}